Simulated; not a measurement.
{"formula": "TaRu3", "space_group": "R-3m", "property": "Bader charges", "method": {"name": "r²SCAN, with Bader's analysis of the density", "program": "our DFT code", "known_error": "In our tests on over 100 crystals, our DFT code's and VASP's mean charges of an element differed by 0.01 e in the median, and by about 0.3 e at most, in perchlorates, where our DFT code's match a calculation with all the electrons."}, "notes": ["A Bader charge is not an oxidation state: in a salt it's usually smaller, and in an alloy it also counts how the atoms share the space.", "Our own script averages the atoms' charges, and gives any maximum of the density on a bond between two like atoms of a non-metal or metalloid to those atoms.", "Electrons between the atoms, as in an electride, count as an atom's unless the density has a maximum there.", "The values leave out spin–orbit coupling."], "structure": {"cell": {"a": 5.517, "c": 19.825}, "sites": [["Ta", "3a", 0, 0, 0], ["Ta", "6c", 0, 0, 0.2252], ["Ru", "9e", 0.5, 0, 0], ["Ru", "18h", 0.1665, 0.8335, 0.1124]], "relaxed_in": "r²SCAN", "starting_structure": "a calculated one from the Alexandria database"}, "values": {"mean_charges_e": {"Ta": 1.4, "Ru": -0.47}, "mean_basin_volumes_Å3": {"Ta": 12.3, "Ru": 15.3}}, "ground_state": {"method": "r²SCAN", "program": "our DFT code", "energy_above_hull_meV_per_atom": 67, "magnetic_order": "none"}, "run_times": {"this_property": ["Our DFT code, r²SCAN single point with Bader charges (12 atoms, 675 k-points): 36 s on 4 vCPUs (AMD EPYC)."]}}